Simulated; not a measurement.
{"formula": "Na2PtF6", "space_group": "P321", "property": "dielectric response", "method": {"name": "r²SCAN perturbation theory, at 0 K", "program": "dft", "known_error": "In our tests against measurements, in r²SCAN, electronic permittivities under 5, in transition metals' compounds, were typically 10% off (4 crystals), and static ones under 20 were 4% off (85, mostly measured at room temperature)."}, "notes": ["The indices and the reflectance, at normal incidence, hold well below the gap and above the vibrations, and the polarisability is by Clausius and Mossotti's relation. A single permittivity is a mean over directions, and the single index and the reflectance follow from the mean electronic permittivity. The principal indices are listed lowest first, and the birefringence is their spread.", "Tensors have x along a and y in the plane of a and b, and a Born tensor is that of the atom at its site's listed position, with a row for each direction of the field. An element's sites are numbered in the structure's order.", "The listed frequencies are harmonic, at Γ and transverse, with each degenerate set given once. Stability away from Γ wasn't calculated.", "The static permittivity is for a cell that keeps its shape, so it leaves out any part from a piezoelectric strain.", "The values leave out spin–orbit coupling.", "The remaining notes are on the crystal's structure and ground state.", "In our tests on compounds of Rh, Ir, Pd, Pt or Au with oxygen or a halogen, the gap in r²SCAN was typically 30 to 50% narrower than HSE06's, which may itself be too wide.", "With spin–orbit coupling a gap in r²SCAN is usually too narrow, so it needn't be nearer the real one than the gap without."], "values": {"static_permittivity": 4.59, "electronic_permittivity": 2.16, "ionic_permittivity": 2.43, "refractive_index": 1.47, "principal_refractive_indices": [1.451, 1.479, 1.479], "birefringence": 0.028, "reflectance_below_the_gap": 0.036, "electronic_polarisability_Å3_per_formula_unit": 8.49, "static_permittivity_tensor": [[4.38, 0, 0], [0, 4.38, 0], [0, 0, 5.02]], "electronic_permittivity_tensor": [[2.19, 0, 0], [0, 2.19, 0], [0, 0, 2.1]], "born_charges_e": [{"site": "Na1", "mean": 1.16, "tensor": [[1.12, 0, 0], [0, 1.18, 0], [0, 0.11, 1.17]]}, {"site": "Na2", "mean": 1.08, "tensor": [[1.18, 0, 0], [0, 1.12, 0], [0, 0.13, 0.95]]}, {"site": "Pt1", "mean": 2.87, "tensor": [[2.94, 0, 0], [0, 2.94, 0], [0, 0, 2.72]]}, {"site": "Pt2", "mean": 2.82, "tensor": [[2.91, -0.02, 0], [0.02, 2.91, 0], [0, 0, 2.66]]}, {"site": "F1", "mean": -0.85, "tensor": [[-0.46, 0.03, -0.03], [0.01, -1.27, -0.53], [-0.03, -0.54, -0.81]]}, {"site": "F2", "mean": -0.85, "tensor": [[-1.14, -0.32, -0.46], [-0.31, -0.61, -0.26], [-0.45, -0.26, -0.79]]}, {"site": "F3", "mean": -0.84, "tensor": [[-0.47, -0.05, 0.08], [-0.07, -1.27, 0.53], [0.09, 0.53, -0.79]]}], "infrared_active_frequencies_cm-1": [37, 57, 58, 75, 88, 91, 111, 113, 159, 163, 171, 176, 180, 182, 184, 202, 208, 213, 218, 223, 231, 241, 260, 269, 272, 278, 282, 302, 305, 306, 323, 560, 562, 571, 572, 573, 582, 592, 593, 597], "permittivity_that_each_adds": [0.0, 0.0, 0.09, 0.64, 0.08, 0.19, 0.02, 0.06, 0.0, 0.01, 0.02, 0.1, 0.0, 0.0, 0.27, 0.12, 0.1, 0.05, 0.02, 0.0, 0.0, 0.0, 0.0, 0.0, 0.03, 0.08, 0.01, 0.03, 0.0, 0.06, 0.04, 0.27, 0.12, 0.0, 0.0, 0.0, 0.0, 0.0, 0.0, 0.01], "other_optical_frequencies_cm-1": [41, 116, 176, 188, 202, 241, 273, 296, 306, 558, 591, 603], "highest_polar_longitudinal_frequency_cm-1": 618}, "measured": ["Measured: refractive index 1.469 (single crystal, middle principal value)."], "structure": {"cell": {"a": 9.301, "c": 5.11}, "sites": [["Na", "3e", 0.3676, 0, 0], ["Na", "3f", 0.7014, 0, 0.5], ["Pt", "1a", 0, 0, 0], ["Pt", "2d", "1/3", "2/3", 0.4967], ["F", "6g", 0.095, 0.2016, 0.2086], ["F", "6g", 0.1348, 0.5849, 0.2821], ["F", "6g", 0.2208, 0.4671, 0.7107]], "relaxed_in": "r²SCAN", "starting_structure": "a calculated one from the Materials Project"}, "ground_state": {"method": "r²SCAN", "program": "dft", "energy_above_hull_meV_per_atom": 0, "magnetic_order": "none"}, "notes_on_the_results": {"notes": ["Of the 2.43 that the ions add to the mean permittivity, 0.64 comes from the vibration at 75 cm⁻¹ (kinetic energy 67% F and 30% Na), 0.27 from that at 184 cm⁻¹ (69% Na and 27% F) and 0.27 from that at 560 cm⁻¹ (81% F and 19% Pt). The polar vibrations' mean frequency, weighted by what each adds and taken over inverse squares, is 115 cm⁻¹. That leaves out those under 75 cm⁻¹, which together add only 0.09.", "The lowest optical vibration's kinetic energy is 52% Pt and 47% F, and the highest one's 99% F."]}, "run_times": {"this_property": ["r²SCAN DFPT Γ-point phonons, permittivity and Born charges with their ground state (27 atoms, 36 k-points, further k-points of its own for the field's response): 2.9 min on 16 vCPUs (Intel Xeon)."]}}